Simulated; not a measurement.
{"formula": "C5H5F5O2Zn", "space_group": "P-1", "property": "effective masses", "method": {"name": "r²SCAN+rVV10 without spin–orbit coupling or phonons, as the bare bands' conductivity masses, averaged over each edge's carriers at 300 K", "program": "The DFT code and BoltzTraP2 26.3.1"}, "notes": ["A carrier's mass is the harmonic mean over directions.", "The distance to the next band is the least at one k-point, among the states within 0.1 eV of the edge.", "A density-of-states mass gives the effective density of states at 300 K, and can lie under the conductivity mass where a band isn't parabolic.", "Values are capped at 50 mₑ. A heavier mass is only rough, and the interpolation's noise can make it far too light.", "Coordinates of k are in the reciprocal axes of the conventional cell.", "The remaining notes are on the crystal's structure and ground state.", "The gap in r²SCAN+rVV10 is typically 20 to 30% too narrow, by our tests."], "caution": "Some of these results are doubtful; see the notes after them.", "structure": {"cell": {"a": 9.345, "b": 9.309, "c": 9.716, "alpha": 63.23, "beta": 84.11, "gamma": 84.44}, "sites": [["Zn", "2i", 0.0785, 0.3812, 0.1691], ["Zn", "2i", 0.4128, 0.3198, 0.0947], ["H", "2i", 0.0495, 0.1063, 0.1941], ["H", "2i", 0.0815, 0.0904, 0.3752], ["H", "2i", 0.1765, 0.9701, 0.6291], ["H", "2i", 0.1723, 0.7989, 0.5981], ["H", "2i", 0.2061, 0.7773, 0.7813], ["H", "2i", 0.3285, 0.1287, 0.3706], ["H", "2i", 0.4013, 0.3733, 0.3923], ["H", "2i", 0.502, 0.1999, 0.5129], ["H", "2i", 0.4202, 0.6627, 0.6651], ["H", "2i", 0.4919, 0.9129, 0.6775], ["C", "2i", 0.0205, 0.1606, 0.2733], ["C", "2i", 0.1415, 0.8467, 0.6818], ["C", "2i", 0.1728, 0.2546, 0.6993], ["C", "2i", 0.1925, 0.4205, 0.6932], ["C", "2i", 0.2146, 0.4091, 0.854], ["C", "2i", 0.2837, 0.6335, 0.0888], ["C", "2i", 0.2961, 0.8026, 0.079], ["C", "2i", 0.313, 0.7972, 0.2378], ["C", "2i", 0.4291, 0.1853, 0.3138], ["C", "2i", 0.4804, 0.2787, 0.3925], ["O", "2i", 0.1139, 0.461, 0.9184], ["O", "2i", 0.1697, 0.5689, 0.1557], ["O", "2i", 0.3336, 0.3454, 0.9048], ["O", "2i", 0.3868, 0.5775, 0.0308], ["F", "2i", 0.0743, 0.5166, 0.6334], ["F", "2i", 0.0681, 0.1814, 0.8055], ["F", "2i", 0.137, 0.2746, 0.5619], ["F", "2i", 0.1783, 0.8968, 0.0185], ["F", "2i", 0.1938, 0.7513, 0.33], ["F", "2i", 0.294, 0.1618, 0.7347], ["F", "2i", 0.3074, 0.4834, 0.5954], ["F", "2i", 0.3408, 0.9433, 0.2183], ["F", "2i", 0.4227, 0.6937, 0.304], ["F", "2i", 0.4129, 0.873, 0.9864]], "relaxed_in": "r²SCAN+rVV10", "starting_structure": "a measured one from the Crystallography Open Database"}, "values": {"electron_mass_mₑ": 33, "electron_masses_by_direction_mₑ": {"at 3° from a": 20, "at 11° from b": 30, "at 8° from the normal to the ab plane": "over 50"}, "electron_density_of_states_mass_mₑ": 16, "effective_density_of_conduction_states_at_300_K_per_cm3": 1.6e+21, "conduction_bottom_at": "zone-boundary point k = (0.5, 0.5, 0)", "distance_to_the_next_conduction_band_eV": 0.01, "hole_mass_mₑ": 10, "hole_masses_by_direction_mₑ": {"at 7° from [11−1]": 4.0, "at 3° from [1−11]": 22, "at 7° from [011]": "over 50"}, "hole_density_of_states_mass_mₑ": 11, "effective_density_of_valence_states_at_300_K_per_cm3": 9.7e+20, "valence_top_at": "Γ", "distance_to_the_next_valence_band_eV": 0.01}, "ground_state": {"method": "r²SCAN+rVV10", "program": "dft", "energy_above_hull_meV_per_atom": 354, "magnetic_order": "none"}, "notes_on_the_results": {"notes": ["Electrons, whose edge lies at the zone-boundary point k = (0.5, 0.5, 0): 20.0 mₑ at 3° from a, 30.5 at 11° from b and 130 at 8° from the normal to the ab plane, with a harmonic mean of 33.2. Their density-of-states mass, with all bands and valleys, is 16.0 mₑ. At the edge's own wavevector, the next band lies 0.05 eV higher. Among the states within 0.1 eV of the edge, that vertical distance falls to about 0.01 eV.", "Holes, whose edge lies at Γ: 3.95 mₑ at 7° from [11−1], 21.9 at 3° from [1−11] and 2600 at 7° from [011], with a harmonic mean of 10.0. Their density-of-states mass, with all bands and valleys, is 11.4 mₑ. At the edge's own wavevector, the next band lies 0.25 eV lower. Among the states within 0.1 eV of the edge, that vertical distance falls to about 0.01 eV.", "The remaining notes are on the crystal's structure and ground state.", "The crystal's relaxation moved far from the starting structure.", "Its volume ends 10% smaller than in the measured structure from which it began. The calculation leaves out thermal and zero-point expansion."], "on_the_method": {"known_error": "We have no test on bands as narrow as its electrons' and holes', whose masses depend strongly on the functional, and whose real carriers often hop as small polarons."}}, "run_times": {"this_property": ["r²SCAN+rVV10 single point with band energies, 6 runs (72 atoms, 18 k-points): from 11 s (bands at 2 k-points) to 1.9 min (bands at 320 k-points) on 16 vCPUs (AMD EPYC), summing to 6.5 min.", "BoltzTraP2, band interpolation and Boltzmann transport (72 atoms, 7 bands, 439 irreducible k-points): 4 s on 4 vCPUs (AMD EPYC).", "Together these used 1.7 vCPU-hours."]}}